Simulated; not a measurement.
{"formula": "Pd6GaAl", "space_group": "P4/mmm", "property": "relaxed structure and formation energy", "method": {"name": "r²SCAN", "program": "dft", "known_error": "On alloys and other crystals with few anions or none in our tests, it missed measured formation enthalpies by 0.05 eV per atom and volumes by 1.5% on average. Its competing phases and elements may have used any of our builds. Put on one zero, their energies agreed within 0.13 meV per atom in nine of ten, but about one magnetic run in fifty ended in another state."}, "notes": ["A learned potential took the relaxation's first steps, and DFT finished it. No distortion of lower symmetry was looked for, except any that an order of spins or orbitals brings, so the crystal may be unstable against one.", "The hull is built from a list of measured and predicted phases of these elements, in the same method. Most of those were relaxed by a learned potential and then loosely by DFT, which in a few left the potential's cell as it was.", "In our tests the cohesive energies of 22 transition metals missed by 0.4 eV per atom on average, and a compound carries its elements' errors in proportion.", "The states at the Fermi level are averaged over about 0.1 eV.", "A label such as Pd1 counts that element's sites, in the structure's order.", "The formation energy is relative to fcc Pd (ferromagnetic in r²SCAN, unlike the real metal; the moments lower that metal by about 10 meV per Pd atom), α-Ga and fcc Al."], "structure": {"cell": {"a": 3.88, "c": 7.75}, "sites": [["Pd", "1a", 0, 0, 0], ["Pd", "1b", 0, 0, 0.5], ["Pd", "4i", 0, 0.5, 0.2519], ["Ga", "1c", 0.5, 0.5, 0], ["Al", "1d", 0.5, 0.5, 0.5]], "relaxed_in": "r²SCAN", "before_relaxation": {"source": "a guess, made by putting other elements into another crystal's structure, and relaxing or resizing it with learned potentials", "space_group": "P4/mmm", "cell": {"a": 3.879, "c": 7.761}, "sites": [["Pd", "1a", 0, 0, 0], ["Pd", "1b", 0, 0, 0.5], ["Pd", "4i", 0, 0.5, 0.2518], ["Ga", "1c", 0.5, 0.5, 0], ["Al", "1d", 0.5, 0.5, 0.5]]}}, "values": {"formation_energy_eV_per_atom": -0.526, "energy_above_hull_meV_per_atom": 55, "cohesive_energy_eV_per_atom": 4.4, "band_gap_eV": 0.0, "states_at_fermi_level_per_eV_per_atom": 0.77, "unenhanced_sommerfeld_coefficient_mJ_per_K2_per_mol_of_atoms": 1.83, "density_g_per_cm3": 10.47, "volume_Å3_per_atom": 14.58, "magnetic_order": "none", "dimensions_of_bonding": 3, "is_polar": false, "nearest_neighbours_Å": {"Pd–Al": 2.73, "Pd–Pd": 2.73, "Pd–Ga": 2.74}, "neighbours": {"Pd1": "4 Ga at 2.74 Å and 8 Pd at 2.75 Å [cuboctahedron]", "Pd2": "8 Pd at 2.73 Å and 4 Al at 2.74 Å [cuboctahedron]", "Pd3": "8 Pd (2 at 2.73, 4 at 2.74 and 2 at 2.75 Å), 2 Al at 2.73 Å and 2 Ga at 2.75 Å [cuboctahedron]", "Ga": "12 Pd (4 at 2.74 and 8 at 2.75 Å) [cuboctahedron]", "Al": "12 Pd (8 at 2.73 and 4 at 2.74 Å) [cuboctahedron]"}, "shortest_distances_of_other_pairs_Å": {"Ga–Al": 3.87, "Ga–Ga": 3.88, "Al–Al": 3.88}, "lowest_mixture_of_other_formulas": [{"formula": "Pd13Ga5", "space_group": "C2/m", "share_of_atoms": 0.45, "formation_energy_eV_per_atom": -0.558, "structure_is_from": "the Materials Project"}, {"formula": "Pd13Al5", "space_group": "C2/m", "share_of_atoms": 0.3, "formation_energy_eV_per_atom": -0.714, "structure_is_by_analogy": true}, {"formula": "Pd5Al", "space_group": "Pnma", "share_of_atoms": 0.25, "formation_energy_eV_per_atom": -0.463, "structure_is_from": "the Materials Project"}], "energy_above_that_mixture_meV_per_atom": 55}, "notes_on_the_results": {"notes": ["Another structure of this formula, one from Alexandria in space group Cmmm, lies 40 meV per atom below the crystal. That structure has a formation energy of −0.565 eV per atom and 14.7 Å³ per atom, and is listed with 8 atoms in its primitive cell. On its own mesh of k-points, that structure's gap is zero in r²SCAN.", "The relaxed crystal is itself among the listed phases, one built by analogy with a form of Ni₆GaAl.", "No lower state came from starting with parallel or opposed spins."]}, "run_times": {"relaxation_and_ground_state": ["The learned potential PET-MAD, first guess at the structure, which DFT may not use (8 atoms): 13 s on 4 vCPUs (AMD EPYC).", "r²SCAN single point, 11 runs (8 atoms): from 7 s (294 k-points, light settings) to 23 s (294 k-points, spin-polarised, light settings) on 4 vCPUs (Intel Xeon), summing to 2.9 min.", "r²SCAN relaxation (8 atoms, 384 k-points, 5 steps): 15 s on 4 vCPUs (Intel Xeon).", "r²SCAN single point with band energies (8 atoms, 384 k-points, bands at 175 k-points): 18 s on 4 vCPUs (Intel Xeon).", "Together these used 15 vCPU-minutes."]}}